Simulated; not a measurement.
{"formula": "Na2Nb4O11", "space_group": "Cc", "property": "refractive index and optical absorption", "method": {"name": "r²SCAN by independent particles, moved to HSE06's gap, without excitons, local fields, phonons or spin–orbit coupling", "program": "dft", "known_error": "In our tests on 54 crystals with direct gaps over 1.2 eV, it missed the refractive index measured below the gap by 3% on average, while Abbe numbers were about a quarter too high, and absorption near the edge was often only half the measured."}, "notes": ["The onsets share the error of HSE06's gap. In our tests on 35 oxides of early transition metals to which it gave over 4 eV, HSE06's gap was always wider than the measured one, mostly an edge of absorption, by 1.0 eV on average.", "Coordinates of k are in the reciprocal axes of the conventional cell.", "The remaining notes are on the crystal's structure and ground state.", "In a wide-gap oxide of Ti, V, Nb, Ta, Mo or W, the gap in r²SCAN is typically 0 to 15% below the measured edge of absorption, by our tests."], "structure": {"cell": {"a": 11.039, "b": 6.122, "c": 12.738, "beta": 106.21}, "sites": [["Na", "4a", 0, 0.2386, 0], ["Na", "4a", 0.1775, 0.2477, 0.5122], ["Nb", "4a", 0.087, 0.1252, 0.7477], ["Nb", "4a", 0.2694, 0.4224, 0.2587], ["Nb", "4a", 0.3289, 0.2401, 0.0021], ["Nb", "4a", 0.4152, 0.0764, 0.7602], ["O", "4a", 0.0125, 0.1358, 0.5983], ["O", "4a", 0.0915, 0.4841, 0.7568], ["O", "4a", 0.172, 0.1367, 0.9197], ["O", "4a", 0.2076, 0.1332, 0.2567], ["O", "4a", 0.2506, 0.2479, 0.7292], ["O", "4a", 0.2572, 0.4103, 0.1026], ["O", "4a", 0.3234, 0.5132, 0.9156], ["O", "4a", 0.3586, 0.0118, 0.6028], ["O", "4a", 0.4356, 0.2537, 0.2894], ["O", "4a", 0.4302, 0.0897, 0.9171], ["O", "4a", 0.478, 0.3638, 0.7618]], "relaxed_in": "r²SCAN", "starting_structure": "a measured one from the Crystallography Open Database"}, "values": {"refractive_index_at_long_wavelengths": 2.21, "electronic_permittivity": 4.89, "refractive_index_at_589_nm": 2.29, "refractive_index_at_589_nm_by_polarisation": {"at 7° from a": 2.22, "along b": 2.3, "nearly perpendicular to the ab plane": 2.35}, "birefringence_at_long_wavelengths": 0.106, "birefringence_at_589_nm": 0.123, "abbe_number": 21, "onset_of_direct_absorption_at_1_per_μm_eV": 4.53, "onset_above_band_gap_eV": 0.26, "onset_of_direct_absorption_at_10_per_μm_eV": 4.68, "direct_absorption_at_589_nm_per_μm": 0, "efficiency_of_an_ideal_solar_cell_0.5_μm_thick_by_direct_absorption_percent": 0.0}, "ground_state": {"method": "r²SCAN", "program": "dft", "energy_above_hull_meV_per_atom": 6, "magnetic_order": "none"}, "notes_on_the_results": {"notes": ["Every transition is moved up by 1.01 eV, which makes the least direct gap 4.44 eV, as in HSE06. The band gap in HSE06 is 4.27 eV, and without phonons nothing is absorbed between the two.", "The transition across r²SCAN's least direct gap, at the zone-boundary point k = (1, 0, 0), is weak: its Kane energy 2|p|²/m is 0.17 eV, as a mean over polarisations. The first transition at that point whose mean Kane energy is 1 eV or more lies 0.57 eV higher.", "The polarisations' onsets lie close together: their spread, from where one reaches 1 per μm to where all do, is 0.05 eV.", "Up to 11 eV, the mean ε₂, smoothed by 0.1 eV, has peaks of 9.0 at 5.7 eV and 4.6 at 10.2 eV."]}, "run_times": {"this_property": ["HSE06 single point with band energies (34 atoms, 15 k-points, bands at 7 k-points): 79 s on 16 vCPUs (AMD EPYC).", "r²SCAN single point with independent-particle optics (34 atoms, 50 k-points, 269 bands, k·p interpolation between the k-points): 77 s on 16 vCPUs (AMD EPYC).", "r²SCAN single point with independent-particle optics (34 atoms, 50 k-points, 1 k-point for the optics, 91 empty bands): 39 s on 16 vCPUs (AMD EPYC).", "Together these used 52 vCPU-minutes."]}}